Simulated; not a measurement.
{"formula": "Ce4NbO10", "space_group": "R-3m", "property": "orbital make-up of the electronic states", "method": {"name": "r²SCAN+U (U = 1 eV on Ce), with Löwdin's projections of the states", "program": "dft", "known_error": "We haven't tested it with a U on an f shell, and without a U another choice of orbitals often changes a share by 10 to 60% of itself, and typically moves a centre by 0.1 eV, or by 0.3 for an early metal's d and 0.7 for a metal's p."}, "notes": ["The DFT code projects the states on free atoms' orbitals, made orthogonal by Löwdin's method, and our own script averages over energy, so counts and shares are approximate.", "A shell's centre is the mean energy of the middle 80% of its filled states, over all its element's atoms, and its marks are the means around their 10% and 90% points. Its count includes its share of the bonds, so a formally empty shell has one too.", "What a shell has below the lowest energy that is counted, as in the 2s bands of N, O and F, is left out, so its count can be short.", "Energies are from the Fermi level, and states are counted down to −12 eV. A shell may have gaps between its marks, so its centre is a mean and needn't be a level. Weight in a distant band can pull a mark far out, and the centre too.", "The U lowers the filled states of the shell that it acts on and raises the empty ones, so these figures depend on its size.", "Densities of states are of both spins, and are converged to about 5%, except beside narrow peaks and in dips. Those at the Fermi level are averaged over about 0.1 eV, so beside a steep edge they take in its tail.", "Most metals' empty p shells aren't projected on, so their neighbours' counts and shares take in part of that weight.", "The d shell of Ce is wide enough to take in part of the neighbours' states, so its weight in the filled states and at the Fermi level can be too high.", "These states are calculated without spin–orbit coupling, which would split Ce 4f.", "The remaining notes are on the crystal's structure and ground state.", "r²SCAN+U can choose the wrong magnetic order, or give one to a crystal that really has none."], "caution": "The crystal's structure or ground state is in some doubt; see the notes after the results.", "values": {"filled_shells": {"Ce 5d": {"electrons_per_atom": 1.3, "centre_eV": -4.86, "lower_mark_eV": -6.1, "upper_mark_eV": -3.3}, "Ce 4f": {"electrons_per_atom": 0.9, "centre_eV": -2.55, "lower_mark_eV": -4.4, "upper_mark_eV": -0.1}, "Nb 4d": {"electrons_per_atom": 2.5, "centre_eV": -5.5, "lower_mark_eV": -6.8, "upper_mark_eV": -3.0}, "O 2p": {"electrons_per_atom": 4.7, "centre_eV": -4.04, "lower_mark_eV": -6.0, "upper_mark_eV": -2.6}}, "states_at_the_fermi_level_per_eV_per_atom": 0.39, "mean_states_per_eV_per_atom_in_ranges_from_the_fermi_level": {"−1.5 to 0 eV": 0.044, "−0.3 to 0 eV": 0.22, "0 to 0.3 eV": 1.05, "0 to 1.5 eV": 1.83}, "shares_at_the_fermi_level_percent": {"Ce 4f": 94, "Nb 4d": 3, "O 2p": 2, "Ce 5d": 1}, "states_at_the_fermi_level_per_eV_per_atom_of_its_element": {"Ce 5d": 0.015, "Ce 4f": 1.35, "Nb 4d": 0.15, "O 2p": 0.014}}, "structure": {"cell": {"a": 3.812, "c": 46.166}, "sites": [["Ce", "6c", 0, 0, 0.201], ["Ce", "6c", 0, 0, 0.397], ["Nb", "3a", 0, 0, 0], ["O", "6c", 0, 0, 0.0424], ["O", "6c", 0, 0, 0.1496], ["O", "6c", 0, 0, 0.2534], ["O", "6c", 0, 0, 0.3423], ["O", "6c", 0, 0, 0.4485]], "relaxed_in": "r²SCAN+U (U = 1 eV on Ce)", "starting_structure": "a calculated one from the Alexandria database"}, "ground_state": {"method": "r²SCAN+U", "program": "dft", "energy_above_hull_meV_per_atom": 75, "magnetic_order": "ferromagnetic", "kind_of_order_is_decided_in_this_method": false}, "notes_on_the_results": {"notes": ["Within 1.5 eV of the Fermi level the density of states, per eV and atom and averaged over about 0.1 eV, is highest (3.02) at +0.40 eV. It stays above half of that from +0.23 to +0.88 eV. Unaveraged, it is under 0.002, as in a gap or a very light band, from about −1.77 to −0.17 eV.", "The remaining notes are on the crystal's structure and ground state.", "The magnetic order is undecided, since the lowest states are too close to rank with confidence.", "The electrons with a U may settle in several states, and this is the lowest that a search found in this cell.", "The ground state's Fermi level lies about 0.2 eV above a gap of about 1.7 eV, with 1 electron between them for every 15 atoms.", "The crystal comes out as a metal with its U, which suits insulators: a U favours moments, and an order of charges or orbitals that would open a gap can be missed."]}, "run_times": {"this_property": ["r²SCAN+U single point with density of states (15 atoms, 11×11×11 k-mesh, 20×20×20 k-mesh for the density of states, spin-polarised): 15 min on 16 vCPUs (Intel Xeon)."]}}